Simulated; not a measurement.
{"formula": "CsNiVBr6", "space_group": "C2", "property": "refractive index and optical absorption", "method": {"name": "r²SCAN+U+rVV10 by independent particles, moved to HSE06's gap, without excitons, local fields, phonons or spin–orbit coupling", "program": "dft", "known_error": "We have no test on magnets, and in our tests on 54 other crystals with direct gaps over 1.2 eV, it missed the refractive index measured below the gap by 3% on average."}, "notes": ["In a magnet one shift for all transitions is crude, and those within an ion's own shell, which colour many such crystals, are missing.", "The onsets share the error of HSE06's gap. In our tests on 44 magnetic insulators of 3d metals, HSE06 missed the measured gap, mostly an edge of absorption, by 0.7 eV on average, and was usually too wide.", "Coordinates of k are in the reciprocal axes of the conventional cell.", "The remaining notes are on the crystal's structure and ground state.", "The crystal's structure is within 0.1 Å of space group P312.", "In our tests on five chlorides and bromides, the gap in r²SCAN with a U was up to 1.5 eV too narrow.", "r²SCAN+U+rVV10 can choose the wrong magnetic order, or give one to a crystal that really has none.", "With a U, an order of the d orbitals can distort a crystal far more than it really does."], "caution": "The crystal's structure or ground state is in some doubt; see the notes after the results.", "structure": {"cell": {"a": 6.571, "b": 11.364, "c": 8.171, "beta": 90.35}, "sites": [["Cs", "2a", 0, 0, 0], ["Ni", "2b", 0, 0.6671, 0.5], ["V", "2b", 0, 0.3317, 0.5], ["Br", "4c", 0.1316, 0.4999, 0.6798], ["Br", "4c", 0.1815, 0.1833, 0.6783], ["Br", "4c", 0.1815, 0.8194, 0.6779]], "relaxed_in": "r²SCAN+U+rVV10 (U = 2.4 eV on Ni and 1 eV on V)", "starting_structure": "a calculated one from the Alexandria database"}, "values": {"refractive_index_at_long_wavelengths": 1.85, "electronic_permittivity": 3.43, "refractive_index_at_589_nm": 1.92, "refractive_index_at_589_nm_by_polarisation": {"at 16° from c": 1.87, "at 16° from a": 1.94, "along b": 1.94}, "birefringence_at_long_wavelengths": 0.048, "birefringence_at_589_nm": 0.071, "abbe_number": null, "onset_of_direct_absorption_at_1_per_μm_eV": 2.65, "onset_above_band_gap_eV": 0.1, "onset_of_direct_absorption_at_10_per_μm_eV": 4.37, "direct_absorption_at_589_nm_per_μm": 0, "efficiency_of_an_ideal_solar_cell_0.5_μm_thick_by_direct_absorption_percent": 7.5}, "ground_state": {"method": "r²SCAN+U+rVV10", "program": "dft", "energy_above_hull_meV_per_atom": 64, "magnetic_order": "ferrimagnetic"}, "notes_on_the_results": {"notes": ["Every transition is moved up by 1.25 eV, which makes the least direct gap 2.62 eV, as in HSE06. The band gap in HSE06 is 2.56 eV, and without phonons nothing is absorbed between the two.", "The transition across r²SCAN+U+rVV10's least direct gap, at the zone-boundary point k = (0, 1, 0), is weak: its Kane energy 2|p|²/m is 0.04 eV, as a mean over polarisations. The first transition at that point whose mean Kane energy is 1 eV or more lies 2.89 eV higher.", "Some polarisation reaches 1 per μm at 2.63 eV, and at 3.21 eV all of them do, a spread of 0.59 eV. The first polarisation lies perpendicular to the bc plane and the last at 17° from c, 75° apart. In between, the strongest absorption falls back to 1.0 per μm, at 2.90 eV.", "Up to 10 eV, the mean ε₂, smoothed by 0.1 eV, has peaks of 0.60 at 3.3 eV, 2.6 at 6.0 eV, 2.5 at 7.2 eV and 2.8 at 9.1 eV.", "The mean index rises by 0.0814 from 656 to 486 nm, for an Abbe number of 11.3, which doesn't count, since the crystal absorbs at or near those wavelengths.", "Sunlight (AM1.5G) offers 5.5 mA/cm² above the band gap of 2.56 eV, of which a film 500 nm thick on a mirror, with no reflection at its front, absorbs 3.6 by direct transitions. With only the radiative loss of a perfect absorber with that gap, a film's efficiency would be 7.5%.", "The remaining notes are on the crystal's structure and ground state.", "The crystal's relaxation began in space group P312 with 9 atoms in the primitive cell, and didn't keep that symmetry."]}, "run_times": {"this_property": ["HSE06 single point with band energies (9 atoms, 24 k-points, bands at 2 k-points, spin-polarised): 53 s on 16 vCPUs (Intel Xeon).", "r²SCAN+U+rVV10 single point with independent-particle optics (9 atoms, 144 k-points, 36-point k-mesh for the optics, 104 bands, k·p interpolation between the k-points, spin-polarised): 53 s on 16 vCPUs (Intel Xeon).", "r²SCAN+U+rVV10 single point with independent-particle optics (9 atoms, 144 k-points, 1 k-point for the optics, 26 empty bands, spin-polarised): 99 s on 16 vCPUs (Intel Xeon).", "Together these used 55 vCPU-minutes."]}}